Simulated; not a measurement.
{"formula": "Pd2TiSn", "space_group": "Fm-3m", "property": "vacancy", "of": {"defect": "Sn vacancy", "charge": 0}, "method": {"name": "r²SCAN supercell, relaxed in a fixed cell", "program": "dft", "known_error": "In 25 pure metals the vacancy's energy was 0.3 eV from the measured one on average and up to 1.1 eV off; no alloy or metallic compound was checked, and of magnetic compounds only two oxides, whose O vacancies were 0.3 and 0.9 eV too high."}, "notes": ["It is in a supercell of 64 atoms that repeats every 11.1 Å.", "In the compound the chemical potential of Sn is at most its element's, and wherever it is lower, the vacancy costs less by as much.", "The values leave out spin–orbit coupling."], "caution": "Some of these results are doubtful; see the notes after them.", "structure": {"cell": {"a": 6.418}, "sites": [["Pd", "8c", 0.25, 0.25, 0.25], ["Ti", "4a", 0, 0, 0], ["Sn", "4b", 0.5, 0.5, 0.5]], "relaxed_in": "r²SCAN", "starting_structure": "a calculated one from the Materials Cloud three-dimensional crystals database, as copied in the data set Massive Atomic Diversity"}, "values": {"formation_energy_with_its_atom_put_in_its_element_eV": 1.21, "the_same_with_no_atom_moved_eV": 2.66, "element_as": "grey Sn (space group Fd-3m)", "change_of_net_moment_muB": 0.0}, "ground_state": {"method": "r²SCAN", "program": "dft", "energy_above_hull_meV_per_atom": 25, "magnetic_order": "none"}, "notes_on_the_results": {"notes": ["Another defect let the crystal relax to a form that is 5 meV per atom lower, so the crystal may be unstable, though in a metal so small a gain may come from the sampling of k-points.", "Relaxing moves the nearest atoms: 8 Pd by 0.35 Å inwards; 6 Ti by 0.05 Å outwards. The distances that shorten by 0.4 Å or more, to under 3.6 Å, are 12 Pd–Pd from 3.21 to 2.80 Å.", "One Ti lies 7.2 Å away, about as far as the supercell reaches, yet its bond to one Sn, which is 4.5 Å from the defect, goes from 3.21 to 3.32 Å. So the distortion may be that of the defect and its copies together, and a lone one's may differ. A learned potential (PET-OMat) gave DFT its first guess. It finds the crystal itself ready to distort, which may be its own error, so it didn't look for other minima, and one may be lower. From the undistorted crystal, DFT reached the same energy."]}, "run_times": {"this_property": ["The learned potential PET-OMat, relaxations of a supercell with a vacancy (63 atoms, 1 defect position): 22 s on 16 vCPUs (AMD EPYC).", "r²SCAN relaxation in a fixed cell, 3 runs (3×3×3 k-mesh): from 19 s (63 atoms, 6 steps) to 51 s (64 atoms, 5 steps) on 16 vCPUs (Intel Xeon), summing to 93 s.", "r²SCAN single point, 6 runs (63 atoms): from 13 s (3×3×3 k-mesh, spin-polarised) to 1.8 min (6×6×6 k-mesh) on 16 vCPUs, summing to 3.4 min.", "r²SCAN single point, 2 runs (4 atoms): 5 s (3,456 k-points) and 5 s (432 k-points) on 4 vCPUs.", "Together these used 85 vCPU-minutes.", "Its runs, timed or not, include those on the perfect crystal, but not any shared ones behind its element's energy."]}}